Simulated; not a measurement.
{"formula": "Li2VO(SO4)2", "space_group": "I4cm", "property": "lattice thermal conductivity", "of": {"temperature_K": 300}, "method": {"name": "the phonons' Boltzmann equation with three-phonon, four-phonon and isotope scattering but none by spins, and wave-like tunnelling between branches, on forces from r²SCAN+U", "program": "The DFT code, phono3py 4.13 and FourPhonon 1.3, with our own scripts for the force constants", "known_error": "In our tests near 300 K, some in PBEsol, crystals that were too anharmonic for this method or had imaginary modes came out at 0.3 to 4 times the measured value."}, "notes": ["The crystal is taken as perfectly ordered, and any mixing of its elements on one kind of site, as in a solid solution, would usually lower the conductivity, and greatly if their masses differ widely.", "The forces are those of the antiferromagnetic state that was calculated, at 0 K. Heat that the spins carry is left out, and so is their scattering of phonons. That scattering would lower the lattice's part, above all where the spins are disordered. In our test at 300 K, MnF₂, MnO and MnTe, and NiO and Fe₂O₃ with a U, came out at 0.7 to 1.4 times their measured conductivities, but Cr₂O₃ at 3.4 times.", "An element's sites are numbered in the order in which the structure lists them.", "Wavevectors q are in the reciprocal axes of the conventional cell.", "The remaining notes are on the crystal's structure and ground state.", "r²SCAN+U can choose the wrong magnetic order, or give one to a crystal that really has none.", "A U can give moments to a compound with one d electron that really has none, as it does the metal SrVO₃, and VO₂, whose ions really pair."], "caution": "Some of these results are doubtful; see the notes after them.", "structure": {"cell": {"a": 8.809, "c": 8.732}, "sites": [["Li", "8c", 0.1116, 0.6116, 0], ["V", "4a", 0, 0, 0.1669], ["S", "8c", 0.1953, 0.6953, 0.6426], ["O", "4a", 0, 0, 0.3476], ["O", "8c", 0.1104, 0.6104, 0.5274], ["O", "8c", 0.1552, 0.6552, 0.7969], ["O", "16d", 0.1366, 0.1755, 0.6142]], "relaxed_in": "r²SCAN+U (U = 1 eV on V)", "starting_structure": "a calculated one from the Materials Cloud three-dimensional crystals database, as copied in the data set Massive Atomic Diversity"}, "values": {"conductivity_W_per_m_K": null}, "ground_state": {"method": "r²SCAN+U", "program": "dft", "energy_above_hull_meV_per_atom": 1, "magnetic_order": "antiferromagnetic"}, "notes_on_the_results": {"notes": ["The conductivity isn't settled, since the calculation gives its phonons a mean width of 11.1% of their frequencies, which is too wide for the method, whose limit is 8%. That width may be the method's error, since the crystal has stiff bonds, with phonons up to 1348 cm⁻¹, and where such bonds swing, as in a molecular ion, this method can overstate four-phonon scattering. Without four-phonon scattering, whose calculated rates are unsure once they are so high, the mean width would be 2.8%. The fitted force constants give no imaginary phonon.", "The solution itself came to 1.14 W/(m K), as a mean over directions. That and the figures below may be far off, and count as no values. In our tests, crystals that were too anharmonic mostly came out at 0.4 to 0.9 times their measured conductivities, but CuI at 4 times. The force constants were fitted to the forces in 50 randomly displaced supercells, with Born charges found by perturbation theory with PBEsol+U, on the crystal as relaxed in that, with a U of 2.4 eV on V.", "By direction, the solution came to 1.31 W/(m K) in the plane of a and b, and 0.82 along c.", "The heat capacity is 2.21 MJ/(m³ K). In displacements as large as classical thermal motion's, the cubic forces are 14% of the harmonic ones. The strongest bonds set that figure, which says little of a loosely held atom. Over all the modes, most of which carry little heat, the phonons' widths are on average 11.1% of their frequencies, and would be 2.8% without four-phonon scattering. Four-phonon collisions make 47% of the scattering of those that carry the heat.", "Half of the heat is carried by phonons below 87 cm⁻¹, and nine tenths below 345, in a spectrum that reaches 1348 and whose widest gap runs from 711 to 953. Half is carried by free paths of over 1.9 nm, in modes that hold 1.9% of the heat capacity. Half is carried by phonons that are faster than 2.4 km/s, and half by those that live longer than 0.85 ps. These medians follow whichever modes still carry the heat, so more scattering can raise them.", "By frequency, in steps of 50 cm⁻¹ from zero, the shares of the heat are 39, 14, 5, 10, 3, 12, 8, 3, 1 and 1%, with 4% above 500. By branch, counted from the lowest at each wavevector, the first 6 carry 16, 19, 6, 4, 2 and 2%, and the other 78 together 52%.", "These are the 8 modes with the largest shares of the heat on this mesh of 250 wavevectors, each with its number of equivalent wavevectors, its frequency, speed and lifetime, and their joint share: branch 2 at q = (1/5, 0, 0), ×4, 38 cm⁻¹, 4.6 km/s, 4.4 ps, 6.2%; branch 2 at q = (1/5, 1/5, 1/5), ×8, 40 cm⁻¹, 3.0 km/s, 6.1 ps, 5.5%; branch 3 at q = (0, 0, 1/5), ×2, 31 cm⁻¹, 3.9 km/s, 7.7 ps, 3.9%; branch 2 at q = (1/5, 1/5, 0), ×4, 36 cm⁻¹, 3.2 km/s, 6.4 ps, 3.8%; branch 1 at q = (1/5, 0, 0), ×4, 18 cm⁻¹, 2.4 km/s, 9.0 ps, 3.5%; branch 1 at q = (1/5, 1/5, 0), ×4, 26 cm⁻¹, 2.5 km/s, 8.5 ps, 3.1%; branch 1 at q = (2/5, 1/5, 0), ×8, 41 cm⁻¹, 2.4 km/s, 4.8 ps, 2.5%; branch 4 at q = (1/5, 0, 1/5), ×8, 55 cm⁻¹, 5.3 km/s, 0.57 ps, 1.8%. The modes nearest Γ also stand for the longer waves that the mesh misses, so their shares, and those of the lowest frequencies, depend on the mesh. The four-phonon rates are sampled at random, so the lifetime and share of a mode that is scattered mostly that way can be far off.", "It would be 122% higher without four-phonon scattering, the same with one isotope of each element, and 1% higher by relaxation times. The rise without four-phonon scattering is more than those collisions' share suggests, partly since it rests on modes with little other scattering, which are sampled coarsely. Tunnelling between modes gives 53% of it, or 0.61 W/(m K), which is left out of the shares of the heat above. Our own correction for the longest sound waves, which phono3py's mesh samples poorly, gives 6% of the conductivity. In grains of 100 nm, whose walls scatter every phonon, it is 1.10 W/(m K), or 96% as much. That includes 0.61 W/(m K) of tunnelling, which was calculated again with the walls' scattering added to the modes' widths. Of the heat in those grains, tunnelling aside, half is carried below 112 cm⁻¹ and nine tenths below 370, and the lowest three branches carry 37%. With tunnelling, the conductivity within such a grain is 1.26 W/(m K) along a, 1.26 along b and 0.78 along c. Tunnelling isn't calculated again for the mean values without four-phonon scattering and with one isotope of each element, but is held at 0.61 W/(m K).", "By the fitted force constants, the lowest optical mode at Γ is 46 cm⁻¹, moving the atoms mostly along c, with 53% of its kinetic energy on V and 46% on O (19% on O1 and 17% on O4); and the lowest mode of the waves that double the cell, at q = (1/2, 0, 1/2), is 47 cm⁻¹, with 63% of its kinetic energy on O (22% on O3 and 18% on O4), 23% on V and 11% on S. A mode can be low because its atoms are heavy, so these shares needn't show which atom is held most loosely.", "At 300 K its phonons are strongly damped. Heat then also shifts their frequencies, which is left out, and can change the value by a third or more. The widths and the four-phonon share may be too high, and the conductivity too low, since the crystal has stiff bonds, with phonons up to 1348 cm⁻¹, and where such bonds swing, as in a molecular ion, this method can overstate four-phonon scattering.", "A separate calculation of its harmonic spectrum, by frozen waves, found no imaginary mode at its own wavevectors."]}, "run_times": {"this_property": ["Drawing of randomly displaced supercells: 3 s on 4 vCPUs (AMD EPYC).", "r²SCAN+U single point, 54 runs (spin-polarised): from 12 s (84 atoms, 2 k-points) to 91 s (140 atoms, 2×2×2 k-mesh) on 16 vCPUs (AMD EPYC), summing to 25 min.", "PBEsol+U single point, 2 runs (28 atoms, 3×3×3 k-mesh, spin-polarised): 16 to 19 s each on 4 vCPUs (AMD EPYC).", "PBEsol+U single point (28 atoms, 5×5×5 k-mesh, spin-polarised): 16 s on 16 vCPUs (Intel Xeon).", "PBEsol+U search for the lowest filling of the orbitals (28 atoms, 2×2×2 k-mesh, spin-polarised, light settings): 8 s on 4 vCPUs (AMD EPYC).", "PBEsol+U relaxation (28 atoms, 3×3×3 k-mesh, spin-polarised, 7 steps): 16 s on 16 vCPUs (AMD EPYC).", "PBEsol+U single point with band energies, 2 runs (28 atoms, 5×5×5 k-mesh, spin-polarised): 29 s (bands at 46 k-points) and 31 s (bands at 42 k-points) on 16 vCPUs (AMD EPYC).", "PBEsol+U DFPT permittivity and Born charges with their ground state (28 atoms, 45 k-points, further k-points of its own for the field's response, spin-polarised): 59 s on 16 vCPUs (AMD EPYC).", "phono3py and FourPhonon, phonon Boltzmann transport with three-phonon scattering and randomly sampled four-phonon processes, after a fit of force constants to given forces (28 atoms, 250 three-phonon q-points): 5.4 min on 16 vCPUs (AMD EPYC).", "Together these used 8.7 vCPU-hours."]}}